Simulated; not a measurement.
{"title": "Oxidant's insertion, on hydroxylated wurtzite ZnO(0001), with 5.6 bridging OH per nm²: first ZnEt₂ binds at O–H and loses Et as C₂H₆; and in this step O₃ enters a C–H bond of the grafted group's Et", "sort": "oxidant's insertion", "process": "Steps of this sort occur in a co-reactant's half-cycle of atomic layer deposition. These molecules and this surface are one of many combinations that were calculated for comparison, and need not be a working process.", "equation": "O–ZnEt* + O₃ → O–Zn(CH₂CH₂–OOOH)*", "notation": "A star marks what is bound to the surface. The atoms before a grafted atom count the surface's hydrogens that its ligands have taken, and it may be bonded to more. Et is ethyl.", "surface": "hydroxylated wurtzite ZnO(0001), with 5.6 bridging OH per nm², carrying the product of O–H* + ZnEt₂ → O–ZnEt* + C₂H₆. Its Zn atom is bonded to one O and one OH of the face's own", "molecules": ["ZnEt₂, diethylzinc (DEZ)", "O₃, ozone"], "series": [{"series": "on several surfaces: first ZnEt₂ binds at X–H and loses Et as C₂H₆; and in this step O₃ enters a C–H bond of the grafted group's Et", "what_changes": "the surface", "here": "hydroxylated wurtzite ZnO(0001), with 5.6 bridging OH per nm²"}], "method": {"slab": "The slab was cut from the bulk crystal, with 4 bilayers, of which the lowest 2 are held. It has one OH for every two top Zn, at places that were sought with the learned potential PET-MAD and ranked in r²SCAN+rVV10. Its back has H on half of the O, which fills its bands. The cell has r²SCAN+rVV10's own lattice constants. The slab is undoped, so the field of the crystal's spontaneous polarisation isn't screened by carriers. For this record DFT relaxed all but the 54 held atoms of the slab's 121 (Zn₄₉C₂H₁₆O₅₄), in a periodic cell of 11.17 by 11.17 Å at 120° (1.08 nm²) that is 27.5 Å high.", "dft": "Plane-wave PAW DFT in our DFT code, with a cutoff of 540 eV (around which the plane waves fade out), the Γ point alone, Gaussian smearing of 0.01 eV and a dipole correction. Each gas is one molecule in a box, at the same cutoff. Structures were converged on r²SCAN+rVV10's own forces, to 0.03 eV/Å unless a doubt says otherwise, by our optimiser, in which a learned potential only chooses the next point. Each energy is then a single point with a search for lower electronic states, magnetic ones included. The values in HSE06-D3(BJ), rev-vdW-DF2 and RPBE are such single points on r²SCAN+rVV10's structures, and not those methods' own minima or saddles. RPBE has no dispersion term, so can put a state that dispersion binds, as it does a large adsorbed molecule, far too high.", "search": "Paths were searched with the potential PET-MAD (PET-MAD-S 1.6, learned from r²SCAN without spin), with D3(BJ) added. From 3 choices of reacting atoms it relaxed 224 poses with the bonds half made, tried to climb from 40 of them to saddles, and drove the bonds from 52 other starts, and found 1 path. A second learned potential made 101 further searches for saddles and relaxed 200 poses of the adsorbed gas. One of the lowest paths was then tried in DFT. Each saddle has a negative curvature in DFT, and was followed down on both sides. A lower path, or another reaction altogether, may exist. Any barrier between the gas and the path's start wasn't searched for in DFT.", "zero_point_terms": "They are harmonic, from the vibrations of 10 atoms at and around the reacting bonds, with all the others held. Each is for r²SCAN+rVV10's own states, and needn't suit a method whose value is between others."}, "known_errors": ["This sort of step hasn't been checked against measurements. Where 17 of our saddles' energies from the gas were set against experiments, mostly for small molecules on silicon and metals, r²SCAN+rVV10 was off by 0.38 eV on average (70% of their mean size), and too low in 16. On the same structures the error was 0.30 eV (55%) in rev-vdW-DF2, 0.28 eV (51%) in RPBE.", "In 97 random steps of this kind, searched with one potential, a second search with twice the tries found a path more than 0.1 eV lower, or one with no barrier, in 16, where barriers averaged 0.9 eV. Three slower ones hadn't ended, and neither search can find a mechanism that wasn't among its routes.", "On our structures, mostly of non-metals, VASP's single points repeated 133 of r²SCAN+rVV10's barriers to 0.008 eV on average (1% of their mean size), and 159 reaction energies to 0.012 eV (1%). A finer k-mesh moved such values by under 0.01 eV on average (under 1%), and by 0.17 eV at most.", "Energies are electronic ones, extrapolated to no smearing, with no zero-point, thermal or entropy terms and no spin–orbit coupling. They hold for this slab and coverage, and the slab's size wasn't varied for this case."], "doubts": ["Ozone is partly a diradical, which one determinant describes poorly, so its barriers are less sure than the others'.", "Some of these results are doubtful; see the notes after them."], "reacting_bonds": {"site_and_mechanism": "at a CH₃ bonded to one C", "bonds_to_form": ["C115–O122", "H117–O124"], "bonds_to_break": ["C115–H117"]}, "outcome": "One saddle was found on the path.", "values": [{"quantity": "barrier", "definition": "The energy of the saddle less that of the adsorbed complex. The path itself starts 1.03 eV above the latter, and no barrier between those two was calculated.", "eV": {"r²SCAN+rVV10": 1.14, "HSE06-D3(BJ)": 0.79, "rev-vdW-DF2": 0.84, "RPBE": 0.62}, "agreement": "The slab's 3 methods with dispersion span 0.35 eV, or 31% of r²SCAN+rVV10's value.", "zero_point_term_to_add_eV": {"r²SCAN+rVV10": -0.15}}, {"quantity": "saddle's energy from the gas", "definition": "The energy of the saddle less that of the reactants apart. It's negative where the saddle lies below the gas's level.", "eV": {"r²SCAN+rVV10": -0.47, "HSE06-D3(BJ)": -0.17, "rev-vdW-DF2": -0.38, "RPBE": 0.08}, "agreement": "The slab's 3 methods with dispersion agree on the sign, and span 0.30 eV, or 64% of r²SCAN+rVV10's value. RPBE, without dispersion, has the opposite sign to r²SCAN+rVV10.", "zero_point_term_to_add_eV": {"r²SCAN+rVV10": -0.12}}, {"quantity": "reverse barrier", "definition": "The energy of the saddle less that of the path's end.", "eV": {"r²SCAN+rVV10": 1.91, "HSE06-D3(BJ)": 2.2, "rev-vdW-DF2": 1.68, "RPBE": 1.47}, "agreement": "The slab's 3 methods with dispersion span 0.52 eV, or 27% of r²SCAN+rVV10's value.", "zero_point_term_to_add_eV": {"r²SCAN+rVV10": -0.27}}, {"quantity": "adsorption energy, with the surface already a radical", "definition": "The energy of the adsorbed complex less that of the reactants apart. In that state the surface already has unpaired spins, so the gas isn't merely adsorbed. Only places near the reacting sites were searched.", "eV": {"r²SCAN+rVV10": -1.61, "HSE06-D3(BJ)": -0.96, "rev-vdW-DF2": -1.21, "RPBE": -0.54}, "agreement": "The slab's 3 methods with dispersion agree on the sign, and span 0.65 eV, or 40% of r²SCAN+rVV10's value. RPBE, without dispersion, has the same sign as r²SCAN+rVV10.", "zero_point_term_to_add_eV": {"r²SCAN+rVV10": 0.03}}, {"quantity": "reaction energy", "definition": "The energy of the path's end less that of the reactants apart. It's negative where the step releases energy. The product is the minimum in which this path ends, and may not be the lowest.", "eV": {"r²SCAN+rVV10": -2.38, "HSE06-D3(BJ)": -2.37, "rev-vdW-DF2": -2.06, "RPBE": -1.38}, "agreement": "The slab's 3 methods with dispersion agree on the sign, and span 0.32 eV, or 13% of r²SCAN+rVV10's value. RPBE, without dispersion, has the same sign as r²SCAN+rVV10.", "zero_point_term_to_add_eV": {"r²SCAN+rVV10": 0.14}}, {"quantity": "reaction energy to the lowest product found", "definition": "The same equation's energy, to the lowest product of a separate search over sites and conformers, which a learned potential proposed and DFT relaxed. No path to that product was calculated. This case's series take this value. Its route or site, before it relaxed: at a CH₃ bonded to one C. In it C115 is bonded to H119, H117, O122 and C116; H118 is bonded to O124; O122 is bonded to O123 and C115; O124 is bonded to H118 and O123.", "eV": {"r²SCAN+rVV10": -2.93, "HSE06-D3(BJ)": -2.87, "rev-vdW-DF2": -2.56, "RPBE": -1.74}, "agreement": "The slab's 3 methods with dispersion agree on the sign, and span 0.37 eV, or 13% of r²SCAN+rVV10's value. RPBE, without dispersion, has the same sign as r²SCAN+rVV10."}], "rate_constants": {"about": "log₁₀ of rates in s⁻¹ over one saddle at one site, by harmonic transition-state theory. Each takes its method's energies, and r²SCAN+rVV10's quantum vibrations of the atoms that the zero-point terms cover, with those under 50 cm⁻¹ raised to that. The spread is that of the methods with dispersion. It isn't the whole error, since tunnelling, other paths, anharmonic motion and the other atoms' entropy are left out. None is given where a barrier is too low for the theory, or from a molecule that the method binds by under 3kT. They haven't been checked against measurements, and aren't rates of growth or etching.", "tables": [{"of": "From the gas over the saddle. It's for a free site and an ideal gas at 1 Torr, and holds while adsorbed molecules mostly desorb again. None is given where they would mostly fill the site.", "rates": [{"celsius": 300, "log10_per_second": {"r²SCAN+rVV10": null, "HSE06-D3(BJ)": 4.6, "rev-vdW-DF2": null, "RPBE": 2.4}}, {"celsius": 400, "log10_per_second": {"r²SCAN+rVV10": null, "HSE06-D3(BJ)": 4.3, "rev-vdW-DF2": null, "RPBE": 2.4}}]}, {"of": "From the adsorbed complex over the saddle. The molecule can desorb instead, so this doesn't rank gases by how readily they react.", "rates": [{"celsius": 100, "log10_per_second": {"r²SCAN+rVV10": -0.5, "HSE06-D3(BJ)": 4.2, "rev-vdW-DF2": 3.5, "RPBE": 6.4}, "spread_in_decades": 4.7}, {"celsius": 200, "log10_per_second": {"r²SCAN+rVV10": 2.4, "HSE06-D3(BJ)": 6.1, "rev-vdW-DF2": 5.6, "RPBE": 7.8}, "spread_in_decades": 3.7}, {"celsius": 300, "log10_per_second": {"r²SCAN+rVV10": 4.2, "HSE06-D3(BJ)": 7.3, "rev-vdW-DF2": 6.9, "RPBE": 8.8}, "spread_in_decades": 3.1}, {"celsius": 400, "log10_per_second": {"r²SCAN+rVV10": 5.6, "HSE06-D3(BJ)": 8.2, "rev-vdW-DF2": 7.8, "RPBE": 9.4}, "spread_in_decades": 2.6}]}, {"of": "Backwards from the path's end over the saddle.", "rates": [{"celsius": 100, "log10_per_second": {"r²SCAN+rVV10": -8.5, "HSE06-D3(BJ)": -12.4, "rev-vdW-DF2": -5.4, "RPBE": -2.5}, "spread_in_decades": 7.0}, {"celsius": 200, "log10_per_second": {"r²SCAN+rVV10": -3.6, "HSE06-D3(BJ)": -6.7, "rev-vdW-DF2": -1.2, "RPBE": 1.1}, "spread_in_decades": 5.5}, {"celsius": 300, "log10_per_second": {"r²SCAN+rVV10": -0.4, "HSE06-D3(BJ)": -3.0, "rev-vdW-DF2": 1.6, "RPBE": 3.4}, "spread_in_decades": 4.6}, {"celsius": 400, "log10_per_second": {"r²SCAN+rVV10": 1.8, "HSE06-D3(BJ)": -0.3, "rev-vdW-DF2": 3.5, "RPBE": 5.1}, "spread_in_decades": 3.8}]}]}, "notes": ["HSE06-D3(BJ)'s values are less sure, since the program warned of the adsorbed complex (changed order).", "RPBE's values are less sure, since the program warned of the adsorbed complex (changed order)."], "states": {"about": "All of these are r²SCAN+rVV10's, unless a key names another method. An atom's number is its place in the cell, and a bonded neighbour is any atom within about 1.3 times the sum of the covalent radii, which at a saddle can be a mere contact. Energies count from the surface before the step, with any arriving gas far away. An imaginary wavenumber is from DFT's curvature along a direction that the optimiser's model gave, so its size is a lower limit. Stiff vibrations are the harmonic ones above 1300 cm⁻¹, of the atoms around the reacting bonds alone. Atoms' moments are Hirshfeld's. A slab's gap and edges are those of the whole thin slab at its k-points, surface states and underside included, so they aren't the material's own. Where a molecule has no bound empty level, its LUMO is a state of its box. The dipole is the whole cell's, and is positive where its positive end is on top.", "in_order": [{"state": "the surface before the step", "is": "a minimum", "lengths_Å": {"C115–H117": 1.1}, "bonded_neighbours_Å": {"C115": "H118 1.09, H119 1.10, H117 1.10, C116 1.53", "H117": "C115 1.10"}, "bader_charges_e": {"C115": 0.06, "H117": -0.04}, "gap_eV": {"r²SCAN+rVV10": 1.57, "HSE06-D3(BJ)": 2.75}, "band_edges_from_the_vacuum_eV": {"r²SCAN+rVV10": {"highest_filled": -4.95, "lowest_empty": -3.38}, "HSE06-D3(BJ)": {"highest_filled": -5.64, "lowest_empty": -2.89}}, "dipole_e_Å": -0.09}, {"state": "the arriving gas", "is": "a molecule of O₃", "bonded_neighbours_Å": {"O122": "O123 1.27", "O124": "O123 1.27"}, "bader_charges_e": {"O122": -0.1, "O124": -0.1}, "moments_muB": {"molecule": 0.0, "O122": 0.34, "O124": -0.34}, "homo_lumo_gap_eV": {"r²SCAN+rVV10": 2.37, "HSE06-D3(BJ)": 4.42}}, {"state": "the adsorbed complex", "is": "a minimum off the path, the lowest that was found with the gas whole, which may lie at another site", "energy_eV": -1.61, "lengths_Å": {"O122–Zn101": 2.06, "O124–Zn92": 2.18}, "bonded_neighbours_Å": {"Zn92": "O85 1.99, O83 2.02, O80 2.06, O103 2.15, O124 2.18", "Zn101": "O89 1.93, O83 1.95, O87 1.97, O122 2.06", "O122": "O123 1.37, Zn101 2.06", "O124": "O123 1.33, Zn92 2.18"}, "bader_charges_e": {"Zn92": 1.37, "Zn101": 1.31, "O122": -0.48, "O124": -0.44, "sum over the atoms from the gas": -0.84}, "moments_muB": {"cell": -2.0, "O123": -0.38, "O106": -0.31, "O124": -0.26, "O122": -0.25}, "gap_eV": {"r²SCAN+rVV10": 0.2, "HSE06-D3(BJ)": 1.05}, "dipole_e_Å": -0.14, "other_bonds_since_the_reactants": "Zn92–O124 and Zn101–O122 formed, and Zn92–O106 and Zn101–O108 parted"}, {"state": "the path's start", "is": "a minimum", "energy_eV": -0.59, "lengths_Å": {"C115–O122": 4.46, "H117–O124": 1.92, "C115–H117": 1.12}}, {"state": "the saddle", "is": "a saddle", "energy_eV": -0.47, "lengths_Å": {"C115–O122": 3.88, "H117–O124": 1.27, "C115–H117": 1.3}, "angles_deg": {"H117–C115–O122": 30, "C115–H117–O124": 169}, "imaginary_wavenumber_per_cm": 778, "stiff_vibrations_per_cm": [1410, 1435, 1471, 3020, 3023, 3103, 3125], "bonded_neighbours_Å": {"C115": "H118 1.09, H119 1.09, H117 1.30, C116 1.45", "H117": "C115 1.30", "O122": "O123 1.30", "O124": "O123 1.38"}, "bader_charges_e": {"C115": -0.1, "H117": 0.34, "O122": -0.31, "O124": -0.42, "sum over the atoms from the gas": -0.64}, "moments_muB": {"cell": 0.0, "O122": 0.39, "O123": 0.26, "C115": -0.18, "C116": -0.14}, "gap_eV": {"r²SCAN+rVV10": 1.15, "HSE06-D3(BJ)": 2.03}, "dipole_e_Å": -0.37}, {"state": "the path's end", "is": "a minimum", "energy_eV": -2.38, "lengths_Å": {"C115–O122": 1.46, "H117–O124": 0.97, "C115–H117": 2.91}, "bonded_neighbours_Å": {"C115": "H118 1.09, H119 1.10, O122 1.46, C116 1.51", "H117": "O124 0.97", "O122": "O123 1.42, C115 1.46", "O124": "H117 0.97, O123 1.44"}, "bader_charges_e": {"C115": 0.46, "H117": 0.57, "O122": -0.54, "O124": -0.58, "sum over the atoms from the gas": -1.18}, "gap_eV": {"r²SCAN+rVV10": 1.59, "HSE06-D3(BJ)": 2.9}, "dipole_e_Å": -0.23}]}, "structures": {"about": "Positions in Å of the reacting groups and the atoms that hold them, with the vacuum along +z. The slab is periodic in its plane, so two bonded atoms may be printed a cell apart. The minima and saddles are r²SCAN+rVV10's.", "the path's start": "C115 -3.13 7.41 18.73; C116 -2.91 5.94 18.90; H117 -4.10 7.72 19.19; H118 -2.35 8.01 19.19; H119 -3.21 7.70 17.67; O122 -6.67 10.07 19.29; O123 -6.43 9.05 20.06; O124 -5.98 7.98 19.47", "the saddle": "C115 -3.18 7.24 18.76; C116 -3.00 5.81 18.88; H117 -4.38 7.52 19.20; H118 -2.54 7.87 19.38; H119 -3.29 7.63 17.74; O122 -5.99 9.82 19.44; O123 -5.86 8.76 20.18; O124 -5.61 7.61 19.48", "the path's end": "C115 -3.13 7.58 18.71; C116 -3.03 6.08 18.78; H117 -5.18 5.85 19.87; H118 -2.44 8.05 19.42; H119 -2.92 7.97 17.71; O122 -4.46 8.15 18.93; O123 -4.97 7.70 20.17; O124 -5.83 6.57 19.89"}, "notes_on_the_results": {"doubts": ["The path's start lies 1.03 eV above the adsorbed complex. No path up to it was converged, so a higher saddle may lie there. Or a much easier way may start from that complex.", "In the adsorbed complex the surface's own atoms have moments of 1.1 μB in all, where they had almost none. So an electron has already passed, or a bond has opened, and any value that counts from that state isn't from the unreacted gas.", "The total spin changes between the reactants apart and the adsorbed complex. The crossing between the spin states wasn't calculated, and may lie higher or slow the step.", "The program warned of the electronic state or energy of the adsorbed complex (changed order)."]}, "run_times": ["search for the lowest product with the learned potential PET-MAD and D3(BJ), 2 runs (124 to 129 atoms): 408 to 1,080 s each on 16 vCPUs (AMD EPYC, Intel Xeon).", "first guesses at the step's saddles with the learned potential PET-MAD and D3(BJ), 2 runs (124 to 129 atoms): 300 to 490 s each on 16 vCPUs (AMD EPYC).", "relaxations with a learned potential, and not DFT, 3 runs (121 to 124 atoms): 50 to 71 s each on one shared H100.", "checks of the proposed structures with the learned potential PET-MAD and D3(BJ), 3 runs (124 to 129 atoms): 31 to 40 s each on 8 vCPUs (AMD EPYC, Intel Xeon).", "r²SCAN+rVV10 relaxation in our DFT code, with the learned potential PET-MAD choosing the steps, 14 runs (114 to 124 atoms): 30 to 415 s each on 16 vCPUs (AMD EPYC).", "r²SCAN+rVV10 single point in our DFT code, with a search for lower electronic states, 17 runs (114 to 124 atoms): 41 to 331 s each on 16 vCPUs (AMD EPYC, Intel Xeon).", "r²SCAN+rVV10 relaxation of a molecule in our DFT code, with the learned potential PET-MAD choosing the steps, 3 runs (3 to 15 atoms): 18 to 55 s each on 8 vCPUs (AMD EPYC).", "r²SCAN+rVV10 single point of a molecule in our DFT code, with a search for lower electronic states, 3 runs (3 to 15 atoms): 31 to 55 s each on 8 vCPUs (AMD EPYC).", "search for the step's paths with the learned potential PET-MAD and D3(BJ) (124 atoms): 12,313 s on 16 vCPUs (Intel Xeon).", "searches for saddles and their ends with a learned potential, and not DFT, 2 runs (124 atoms): 53 to 721 s each on one shared H100.", "r²SCAN+rVV10 search for saddles and their ends in our DFT code, with the learned potential PET-MAD choosing the steps (124 atoms): 1,327 s on 16 vCPUs (AMD EPYC).", "rev-vdW-DF2 single point in our DFT code, with a search for lower electronic states, 2 runs (121 to 124 atoms): 38 to 53 s each on 16 vCPUs (AMD EPYC).", "RPBE single point in our DFT code, with a search for lower electronic states, 2 runs (121 to 124 atoms): 31 to 36 s each on 16 vCPUs (AMD EPYC).", "HSE06-D3(BJ) single point in our DFT code, with a search for lower electronic states, 2 runs (121 to 124 atoms): 14 to 17 s each on one H200.", "ωB97M-V single point in our DFT code, with a search for lower electronic states (124 atoms): 49 s on one H200.", "rev-vdW-DF2 single point of a molecule in our DFT code, with a search for lower electronic states (3 atoms): 19 s on 8 vCPUs (AMD EPYC).", "RPBE single point of a molecule in our DFT code, with a search for lower electronic states (3 atoms): 10 s on 8 vCPUs (AMD EPYC).", "HSE06-D3(BJ) single point of a molecule in our DFT code, with a search for lower electronic states (3 atoms): 12 s on 8 vCPUs (AMD EPYC).", "rev-vdW-DF2 single points on 3 structures in our DFT code, with a search for lower electronic states (124 atoms): 611 s on 16 vCPUs (Intel Xeon).", "RPBE single points on 3 structures in our DFT code, with a search for lower electronic states (124 atoms): 341 s on 16 vCPUs (AMD EPYC).", "HSE06-D3(BJ) single points on 3 structures in our DFT code, with a search for lower electronic states (124 atoms): 62 s on one H100.", "r²SCAN+rVV10 force constants by finite differences in our DFT code, 4 runs (121 to 124 atoms): 367 to 2,692 s each on 16 vCPUs (AMD EPYC).", "r²SCAN+rVV10 force constants by finite differences in our DFT code (3 atoms): 103 s on 8 vCPUs (AMD EPYC)."]}